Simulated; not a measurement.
{"formula": "NaZnF4", "space_group": "P2_1/c", "property": "effective masses", "method": {"name": "r²SCAN without spin–orbit coupling or phonons, as the bare bands' conductivity masses, averaged over each edge's carriers at 300 K", "program": "The DFT code and BoltzTraP2 26.3.1"}, "notes": ["A carrier's mass is the harmonic mean over directions.", "The distance to the next band is the least at one k-point, among the states within 0.1 eV of the edge.", "A density-of-states mass is that of one band with both spins which would hold as many carriers.", "The moments are held in their order, which a real crystal may have lost at 300 K. Another order, even of nearly the same energy, can halve or double a heavy mass.", "Coordinates of k are in the reciprocal axes of the conventional cell.", "The remaining notes are on the crystal's structure and ground state.", "r²SCAN can choose the wrong magnetic order, or give one to a crystal that really has none."], "caution": "Some of these results are doubtful; see the notes after them.", "structure": {"cell": {"a": 5.657, "b": 4.902, "c": 5.698, "beta": 107.35}, "sites": [["Na", "2a", 0, 0, 0], ["Zn", "2d", 0.5, 0, 0.5], ["F", "4e", 0.1852, 0.1408, 0.3901], ["F", "4e", 0.3832, 0.7255, 0.6681]], "relaxed_in": "r²SCAN", "starting_structure": "a calculated one from the Alexandria database"}, "values": {"electron_mass_mₑ": 4.9, "electron_masses_by_direction_mₑ": {"at 3° from c": 2.6, "along b": 5.5, "at 3° from the normal to the bc plane": 24}, "electron_density_of_states_mass_mₑ": 8.8, "effective_density_of_conduction_states_at_300_K_per_cm3": 6.6e+20, "conduction_bottom_at": "near k = (0.33, 0, −0.33)", "distance_to_the_next_conduction_band_of_its_spin_eV": 0.0, "distance_to_the_conduction_bottom_of_the_other_spin_eV": "over 5", "hole_mass_mₑ": 6.9, "hole_masses_by_direction_mₑ": {"at 3° from c": 4.0, "along b": 6.2, "at 3° from the normal to the bc plane": 47}, "hole_density_of_states_mass_mₑ": 11, "effective_density_of_valence_states_at_300_K_per_cm3": 9.2e+20, "valence_top_at": "near k = (0.29, 0, 0.18)", "distance_to_the_next_valence_band_of_its_spin_eV": 0.0, "distance_to_the_valence_top_of_the_other_spin_eV": 0.03}, "ground_state": {"method": "r²SCAN", "program": "dft", "energy_above_hull_meV_per_atom": 19, "magnetic_order": "ferromagnetic"}, "notes_on_the_results": {"notes": ["Electrons, whose edge lies at a point near k = (0.33, 0, −0.33): 2.61 mₑ at 3° from c, 5.48 along b and 23.8 at 3° from the normal to the bc plane, with a harmonic mean of 4.93. Their density-of-states mass, that of one band with both spins which would hold as many carriers as all their valleys do, is 8.85 mₑ. At the edge's own wavevector, the next band of its spin lies 0.22 eV higher. Among the states within 0.1 eV of the edge, that vertical distance falls to zero. The other spin's edge lies about 6.43 eV higher.", "HSE06 puts the conduction bottom near k = (0.4, 0, −0.27), so the electrons' masses may differ from these.", "The gap of these bands, 0.76 eV, is well under HSE06's, 1.94, so their edges may be other states than the real ones, or have other shapes.", "The remaining notes are on the crystal's structure and ground state.", "At its size, the gap in r²SCAN is typically 20 to 40% too narrow, by our tests, and can be under half the real one."], "on_the_method": {"known_error": "We have no test on magnets or on bands as narrow as its electrons' and holes', whose masses depend strongly on the functional, and whose real carriers often hop as small polarons."}}, "run_times": {"this_property": ["r²SCAN single point with band energies, 6 runs (12 atoms, 280 k-points, spin-polarised): from 13 s (bands at 2 k-points) to 31 s (bands at 320 k-points) on 16 vCPUs (Intel Xeon), summing to 2.1 min.", "BoltzTraP2, band interpolation and Boltzmann transport (12 atoms, 12 bands, 630 irreducible k-points): 13 s on 4 vCPUs (Intel Xeon).", "Together these used 34 vCPU-minutes."]}}